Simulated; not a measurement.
{"film": "phosphosilicate glass with one P to eight Si", "gas": "H₂O", "method": "Plane-wave PAW DFT in VASP 6.6.1, at Γ, in fixed periodic cells with one neutral molecule or atom of the gas. The learned potential PET-MAD-S 1.6, with D3, proposed the sites and paths, and chose the optimiser's steps. Any structure here was then relaxed on r²SCAN+rVV10's own forces, with a cutoff of 400 eV and VASP's standard PAW datasets for most non-metals. Those settings also gave the vibrations, and leave multiple bonds such as N₂'s about 1% too long. Energies are single points at those structures, with more accurate datasets and a cutoff of 600 eV, in r²SCAN+rVV10, rev-vdW-DF2, PBE0-D3(BJ) and r²SCAN. The last lacks long-range dispersion, and any of them may prefer another site or path than the first's. Spin is assumed to be absent. Energies have no zero-point or thermal term, unless they say so.", "cells": "The film is modelled by 5 periodic cells, with no surface, which were chosen from 12 for a low energy and a wide gap. Each was built from chosen groups, with no dangling bond, by Wooten, Winer and Weaire's bond switching on our own rough springs, at a chosen 2.2 g/cm³, so its chemistry is assumed, and a deposited film has more defects. The learned potential PET-MAD-S 1.6 then relaxed each, with or without a brief anneal, and kept whichever of 50 or more local disturbances lowered it, and r²SCAN+rVV10 relaxed it to zero stress. This case tried 5 of them, with their atoms relaxed again in VASP.", "check_against_measurements": "This case has no verdict of its own. r²SCAN+rVV10's medians, with zero-point energy, were compared with measurements by marks that were set beforehand. Plain, melt-quenched amorphous SiO₂ passes, against silica glass. For He, Ne, H₂, O₂, Ar and N₂ the barriers to diffusion are off by 0.11 eV (14%) on average, and the permeabilities, at 200 to 1,000 °C, by a factor of 5. With Kr too, the permeabilities' activation energies are off by 0.16 eV (19%). Ar's barriers are too high, and O₂'s and N₂'s too low. SiO₂ of ordinary density that was built by bond switching is too open: its permeabilities are about 30 times too high, and their activation energies just miss their mark of 25%. A looser set of four barriers to diffusion, whose real films may differ from these cells, is off by 44%, and misses its mark of 35%. He's in amorphous ZrSiO₄ is within 1%, and water's is too low by under 10% in SiO₂ and by about a quarter in porous SiCOH, but H₂'s in hydrogenated carbon is six times too high. Against membranes that probably have pores or defects, with no mark, the activation energies of He and H₂ in SiC:H are six to eight times too high, and in the most methylated SiCOH, He's is about 20% too high and CO₂'s a third of the measured one. So a deposited film may pass a gas far more easily than these cells do.", "known_errors": "These are of the barrier to permeation in r²SCAN+rVV10, with percentages of the values' mean size. A case's cells scatter by 0.42 eV (37%) on average, as a standard deviation, so a median of five is itself rough. In cells of 22 films, nearly all of light elements, eight k-points or single points in a second code (our DFT code) each moved it by under 0.01 eV (under 1%) on average. Relaxing at the final settings moved it by 0.02 eV (1%), mostly through one cell that fell by a fifth. In the learned potential, eight copies of the cell with one molecule lowered it by 0.04 eV (3%) on average, and by up to 0.12 eV, in the 20 that converged. A harder search from another seed gave the same value, to 0.03 eV, in 24 of 28 cells, a lower one in two, a higher one in one, and no path in one. ", "film_alone": {"atoms_in_a_cell": {"Si": 32, "P": 4, "O": 74}, "density_g_per_cm3": 2.31, "median_gap_at_Γ_eV": {"r²SCAN+rVV10": 5.77, "rev-vdW-DF2": 5.05, "PBE0-D3(BJ)": 7.79, "r²SCAN": 5.9}}, "definitions": "A cell's path is the lowest that was found on which the gas can go on without end, in any one direction, through the periodic film. A window is a narrow place between two voids, and a top is a maximum of the energy along a path. The barrier to permeation is the highest top's energy minus the free gas's, and is negative where the whole path lies below that. The barrier to diffusion is that top's energy minus the cell's lowest site's, for a gas that has come to equilibrium among the sites. The gas has to stay whole, with no new covalent bond, though it may bind to a metal's ion, and H₂O, NH₃, HF and H₂ to any cation. Nothing here includes pinholes, cracks, grain boundaries, pores wider than a cell or transport after a reaction, any of which can carry far more in a real film. The potential searched the windows, dropping any hop in which the gas reacts, and it alone shows that a path joins up. DFT converged those of its tops that could be the highest, and their rivals, and then relaxed to both sides of the highest. A ring is a loop of the film's bonds at that top. The gas is followed in straight lines from the top to the minima on both sides, and may cross the smallest ring well before or after the top, which counts only if that ring is still whole. A larger ring is also named if one was found around the gas at the top. A top's lowest vibration is taken for the one along the path, and is left out. The gas's vibrations are harmonic, with the film held. One whose force constant is negative or under 0.05 eV/Å² is listed as soft, and is raised to that wherever it's used. The film's strain energy is that of its atoms as they stand, with the gas taken away, minus the relaxed film's. Two of the film's atoms count as bonded up to 0.33 Å beyond their covalent radii's sum, but not a metal to a metal, Si or Ge, nor two cations that only share an edge. A bond is listed as broken or made only if their distance also changes by more than 0.5 Å.", "cells_with_a_value": 5, "doubts": ["Some of these results are doubtful; see the notes after them."], "median_barrier_to_permeation_eV": {"r²SCAN+rVV10": 0.13, "rev-vdW-DF2": 0.27, "PBE0-D3(BJ)": 0.23, "r²SCAN": 0.34}, "methods_with_dispersion_agree_on_that": {"on_the_sign": true, "spread_eV": 0.14, "as_a_percent_of_r²SCAN+rVV10's": 108}, "median_barrier_to_diffusion_eV": {"r²SCAN+rVV10": 0.77, "rev-vdW-DF2": 0.77, "PBE0-D3(BJ)": 0.8, "r²SCAN": 0.79}, "r²SCAN+rVV10's_medians_with_the_gas's_zero-point_energy_eV": {"permeation": 0.24, "diffusion": 0.76}, "rough_permeability": {"about": "By transition-state theory at each cell's highest top alone: (kT/h) × (q_top/q_gas) × exp(−E/kT) × L²/(3V) ÷ RT. E is the barrier to permeation with no zero-point energy, L the path's repeat and V the cell's volume. q_top is the partition function of the gas's vibrations there, less the lowest, and q_gas the free ideal gas's in a unit volume, both from the bottoms of their wells. Every method takes r²SCAN+rVV10's vibrations. For a dilute gas, the flux through a film is this times the difference in pressure, divided by the thickness. It leaves out other paths and tops, tunnelling, the film's own motion and any change in the film on heating. It's therefore uncertain by a power of ten at best, and by many where the barrier is high, the film is cold or the cells differ. At 25 °C the median cell's lowest site would be half full at about 1e4 Pa, above which the gas isn't dilute and this may not hold.", "median_log10_of_mol_per_m_s_Pa": {"25 °C": {"r²SCAN+rVV10": -19.3, "rev-vdW-DF2": -21.9, "PBE0-D3(BJ)": -20.9, "r²SCAN": -22.8}, "200 °C": {"r²SCAN+rVV10": -17.9, "rev-vdW-DF2": -19.5, "PBE0-D3(BJ)": -18.9, "r²SCAN": -20.1}, "400 °C": {"r²SCAN+rVV10": -17.1, "rev-vdW-DF2": -18.3, "PBE0-D3(BJ)": -17.9, "r²SCAN": -18.7}, "900 °C": {"r²SCAN+rVV10": -16.2, "rev-vdW-DF2": -16.9, "PBE0-D3(BJ)": -16.6, "r²SCAN": -17.1}}, "r²SCAN+rVV10's_in_each_cell": {"25 °C": [-20.2, -19.3, -20.0, -16.2, -16.3], "200 °C": [-18.5, -17.9, -18.6, -15.8, -16.1], "400 °C": [-17.6, -17.1, -17.8, -15.5, -15.8], "900 °C": [-16.5, -16.2, -16.9, -15.0, -15.5]}}, "by_cell": {"cell 1": {"search": "The potential tried 73 windows and relaxed 62 hops among 55 sites, in 40,837 force calls. The path repeats after 12.1 Å. DFT was run at 2 of its 6 tops, and at 5 of rival paths.", "highest_top": {"energy_above_the_free_gas_eV": {"r²SCAN+rVV10": 0.19, "rev-vdW-DF2": 0.29, "PBE0-D3(BJ)": 0.34, "r²SCAN": 0.41}, "r²SCAN+rVV10": {"it_is": "a converged saddle", "zero-point_energy_above_the_free_gas's_eV": 0.11, "gas's_wavenumbers_per_cm": [170, 350, 370, 520, 700, 1640, 3470, 3840], "gas's_bonds_Å": [0.965, 0.98], "nearest_contacts_Å": "H···O 1.61, H···O 2.19, H···P 2.61, H···O 2.71, O···O 2.74, H···O 2.83", "gas's_Bader_charge": -0.01, "from_its_centre_to_the_untouched_film's_nearest_atom_Å": 1.54, "film's_largest_move_Å": "O 1.01", "film's_strain_energy_eV": 0.59, "film's_bonds_changed": "none", "gas's_atoms_from_its_centre_Å": "O 0.00 -0.02 0.06; H 0.69 -0.15 -0.62; H -0.72 0.43 -0.40", "film's_atoms_within_4_Å_of_that_centre": "O 1.50 0.10 -1.99; O -2.13 0.39 1.26; O 2.00 -1.22 1.49; O 0.17 0.22 2.79; Si -1.23 0.94 2.48; Si 1.72 -0.16 2.65; Si -2.92 -0.98 0.91; O 0.35 2.45 -2.06; P 1.10 1.27 -2.78; O -2.00 -2.18 1.43; O -0.88 2.50 2.11; O 0.59 3.32 0.31; O -3.33 -1.12 -0.67; O 2.68 1.13 2.30; Si 3.21 -2.04 0.81; O 0.06 0.92 -3.87; O 2.57 -3.05 -0.29"}}, "barrier_to_diffusion_eV": {"r²SCAN+rVV10": 0.8, "rev-vdW-DF2": 0.8, "PBE0-D3(BJ)": 0.8, "r²SCAN": 0.79}, "the_step_across_that_top_in_r²SCAN+rVV10": {"gas's_move_Å": 3.7, "film's_largest_move_Å": 0.6, "smallest_ring_found_that_the_gas_passes_through": "Si₆P₂O₈", "larger_ring_found_around_the_gas_at_the_top": "Si₉P₂O₁₁", "top_above_the_minima_on_its_two_sides,_at_the_relaxations'_settings_eV": [0.61, 0.75]}}, "cell 2": {"search": "The potential tried 73 windows and relaxed 52 hops among 67 sites, in 38,763 force calls. The path repeats after 11.4 Å. DFT was run at 1 of its 6 tops, and at 3 of rival paths.", "highest_top": {"energy_above_the_free_gas_eV": {"r²SCAN+rVV10": 0.13, "rev-vdW-DF2": 0.33, "PBE0-D3(BJ)": 0.23, "r²SCAN": 0.34}, "r²SCAN+rVV10": {"it_is": "a converged saddle", "zero-point_energy_above_the_free_gas's_eV": 0.11, "gas's_wavenumbers_per_cm": [220, 240, 290, 550, 680, 1590, 3700, 3810], "gas's_bonds_Å": [0.968, 0.969], "nearest_contacts_Å": "H···O 1.78, H···O 2.04, H···O 2.55, H···Si 2.71, H···O 2.74, H···O 2.78", "gas's_Bader_charge": 0.0, "from_its_centre_to_the_untouched_film's_nearest_atom_Å": 2.15, "film's_largest_move_Å": "O 0.43", "film's_strain_energy_eV": 0.37, "film's_bonds_changed": "none", "gas's_atoms_from_its_centre_Å": "O 0.02 0.00 -0.06; H -0.42 0.69 0.46; H 0.18 -0.72 0.56", "film's_atoms_within_4_Å_of_that_centre": "O 0.10 -2.45 -0.52; O 1.50 2.04 -0.55; O -1.01 1.35 2.01; Si -1.29 -2.06 -1.29; O -2.37 -1.43 -0.27; O 2.74 0.11 1.08; Si 2.32 1.66 0.78; O -1.11 -1.10 -2.60; O 1.51 2.18 2.06; Si -3.36 -0.17 -0.51; O -3.22 0.93 0.67; Si -2.60 1.06 2.15; Si 0.12 2.09 2.89; O -3.03 0.56 -1.92; O 1.28 1.43 -3.09; Si 1.34 -3.21 -1.19; Si 2.01 2.42 -2.03; Si -2.09 0.07 -3.15; O 2.75 -2.48 -0.87"}}, "barrier_to_diffusion_eV": {"r²SCAN+rVV10": 0.81, "rev-vdW-DF2": 0.86, "PBE0-D3(BJ)": 0.81, "r²SCAN": 0.82}, "the_step_across_that_top_in_r²SCAN+rVV10": {"gas's_move_Å": 5.2, "film's_largest_move_Å": 0.2, "smallest_ring_found_that_the_gas_passes_through": "Si₆PO₇", "larger_ring_found_around_the_gas_at_the_top": "Si₈PO₉", "top_above_the_minima_on_its_two_sides,_at_the_relaxations'_settings_eV": [0.69, 0.52]}}, "cell 3": {"search": "The potential tried 70 windows and relaxed 88 hops among 77 sites, in 57,722 force calls. The path repeats after 16.2 Å. DFT was run at 7 of its 11 tops, and at 9 of rival paths.", "highest_top": {"energy_above_the_free_gas_eV": {"r²SCAN+rVV10": 0.14, "rev-vdW-DF2": 0.27, "PBE0-D3(BJ)": 0.27, "r²SCAN": 0.36}, "r²SCAN+rVV10": {"it_is": "a converged saddle", "zero-point_energy_above_the_free_gas's_eV": 0.14, "gas's_wavenumbers_per_cm": [390, 520, 540, 740, 1030, 1610, 3110, 3700], "gas's_bonds_Å": [0.973, 0.998], "nearest_contacts_Å": "H···O 1.56, O···Si 1.82, H···O 2.17, H···O 2.20, H···O 2.35, H···Si 2.41", "gas's_Bader_charge": -0.01, "from_its_centre_to_the_untouched_film's_nearest_atom_Å": 1.46, "film's_largest_move_Å": "O 0.88", "film's_strain_energy_eV": 1.8, "film's_bonds_changed": "none", "gas's_atoms_from_its_centre_Å": "O -0.04 -0.04 -0.03; H -0.03 0.20 0.94; H 0.67 0.41 -0.52", "film's_atoms_within_4_Å_of_that_centre": "Si -1.70 0.07 -0.77; O -2.16 -0.31 0.84; O -0.76 0.55 -2.15; O 0.35 0.88 2.30; O -2.13 -1.42 -1.33; O 1.62 -0.67 -2.38; O 1.78 2.31 0.62; Si 1.87 1.34 1.91; O 2.68 -0.01 1.57; Si 0.18 -0.33 -3.09; O -2.76 1.32 -0.97; O -1.23 3.19 1.05; Si -0.57 0.46 3.58; Si -3.12 0.24 2.00; O 2.76 -2.47 0.69; O -0.60 -1.68 -3.49; Si -1.82 -2.32 -2.62; O -2.14 0.63 3.26; Si 3.06 -1.54 1.98"}}, "barrier_to_diffusion_eV": {"r²SCAN+rVV10": 0.77, "rev-vdW-DF2": 0.77, "PBE0-D3(BJ)": 0.83, "r²SCAN": 0.79}, "the_step_across_that_top_in_r²SCAN+rVV10": {"gas's_move_Å": 3.8, "film's_largest_move_Å": 0.6, "smallest_ring_found_that_the_gas_passes_through": "Si₈O₈", "top_above_the_minima_on_its_two_sides,_at_the_relaxations'_settings_eV": [0.62, 0.29]}}, "cell 4": {"search": "The potential tried 71 windows and relaxed 50 hops among 45 sites, in 32,845 force calls. The path repeats after 11.9 Å. DFT was run at 4 of its 7 tops, and at 1 of rival paths.", "highest_top": {"energy_above_the_free_gas_eV": {"r²SCAN+rVV10": -0.01, "rev-vdW-DF2": 0.12, "PBE0-D3(BJ)": 0.12, "r²SCAN": 0.2}, "r²SCAN+rVV10": {"it_is": "a converged saddle", "zero-point_energy_above_the_free_gas's_eV": 0.09, "gas's_wavenumbers_per_cm": [210, 250, 260, 290, 440, 1620, 3760, 3860], "gas's_bonds_Å": [0.967, 0.967], "nearest_contacts_Å": "H···O 2.05, H···O 2.43, H···O 2.48, H···O 2.51, H···O 2.51, H···O 2.74", "gas's_Bader_charge": 0.01, "from_its_centre_to_the_untouched_film's_nearest_atom_Å": 2.32, "film's_largest_move_Å": "O 0.42", "film's_strain_energy_eV": 0.26, "film's_bonds_changed": "none", "gas's_atoms_from_its_centre_Å": "O 0.02 0.05 0.04; H -0.81 -0.11 -0.43; H 0.56 -0.72 -0.16", "film's_atoms_within_4_Å_of_that_centre": "O -1.87 1.57 1.05; O 2.07 0.66 -1.62; O 1.13 -1.69 -1.88; O -1.92 -1.81 0.90; O 0.71 2.75 -0.15; O -0.79 -0.27 2.74; Si -1.07 1.29 2.43; Si 1.63 2.19 -1.38; O 0.36 2.02 2.36; O -1.12 -2.71 -1.25; O -2.83 1.05 -1.37; Si -1.69 -1.56 2.50; Si 2.33 -0.73 -2.38; Si -3.03 1.88 0.01; O 1.08 -2.89 1.85; Si 0.58 3.30 1.38; Si 0.24 -3.01 -2.09; P -2.00 -3.10 -0.02; O 3.14 -2.06 0.56; O 0.85 2.57 -2.75"}}, "barrier_to_diffusion_eV": {"r²SCAN+rVV10": 0.6, "rev-vdW-DF2": 0.55, "PBE0-D3(BJ)": 0.64, "r²SCAN": 0.6}, "the_step_across_that_top_in_r²SCAN+rVV10": {"gas's_move_Å": 4.2, "film's_largest_move_Å": 0.6, "smallest_ring_found_that_the_gas_passes_through": "Si₆PO₇", "top_above_the_minima_on_its_two_sides,_at_the_relaxations'_settings_eV": [0.58, 0.12]}}, "cell 5": {"search": "The potential tried 71 windows and relaxed 71 hops among 60 sites, in 54,599 force calls. The path repeats after 11.6 Å. DFT was run at 1 of its 5 tops, and at 3 of rival paths.", "highest_top": {"energy_above_the_free_gas_eV": {"r²SCAN+rVV10": -0.03, "rev-vdW-DF2": 0.07, "PBE0-D3(BJ)": 0.06, "r²SCAN": 0.16}, "r²SCAN+rVV10": {"it_is": "a converged saddle", "zero-point_energy_above_the_free_gas's_eV": 0.1, "gas's_wavenumbers_per_cm": [220, 240, 370, 450, 770, 1600, 3460, 3840], "gas's_bonds_Å": [0.965, 0.982], "nearest_contacts_Å": "H···O 1.72, H···O 2.19, H···P 2.52, H···O 2.57, H···O 2.64, O···O 2.70", "gas's_Bader_charge": -0.01, "from_its_centre_to_the_untouched_film's_nearest_atom_Å": 2.13, "film's_largest_move_Å": "O 0.91", "film's_strain_energy_eV": 0.45, "film's_bonds_changed": "none", "gas's_atoms_from_its_centre_Å": "O 0.03 0.01 0.06; H -0.73 -0.57 -0.04; H 0.19 0.39 -0.84", "film's_atoms_within_4_Å_of_that_centre": "O 0.30 1.61 -2.05; O 0.96 -2.42 -0.85; O -0.11 1.48 2.31; O -1.62 -2.10 -1.33; O 0.34 -1.20 2.70; O 2.59 -0.31 -1.45; O 0.00 3.00 0.01; Si 2.40 -1.73 -0.70; P -0.40 2.75 -1.47; Si -0.22 2.91 1.61; Si 0.34 0.29 3.30; O 2.86 -1.51 0.82; Si -0.44 -3.17 -1.01; O -1.97 2.69 -1.41; O -1.73 -0.36 -3.25; Si -2.47 -1.68 -2.63"}}, "barrier_to_diffusion_eV": {"r²SCAN+rVV10": 0.58, "rev-vdW-DF2": 0.55, "PBE0-D3(BJ)": 0.57, "r²SCAN": 0.57}, "the_step_across_that_top_in_r²SCAN+rVV10": {"gas's_move_Å": 3.6, "film's_largest_move_Å": 0.6, "smallest_ring_found_that_the_gas_passes_through": "Si₇P₂O₉", "top_above_the_minima_on_its_two_sides,_at_the_relaxations'_settings_eV": [0.28, 0.56]}}}, "notes_on_the_results": {"doubts": ["The search in cell 3 stopped at its limit, so a lower path is more likely to have been missed there.", "In cell 4, r²SCAN+rVV10 confirmed no saddle at 1 of the path's tops, and slid well aside and below the proposal there, so the value may be too low."]}, "run_times": ["r²SCAN+rVV10 relaxation and vibrations of the free gas, in VASP (3 atoms): 507 s on 16 vCPUs (Intel Xeon).", "single points in r²SCAN+rVV10, then rev-vdW-DF2, then r²SCAN, then PBE0-D3(BJ), in VASP, 16 runs (3 to 113 atoms): 158 to 1,820 s each on 16 vCPUs (AMD EPYC, Intel Xeon).", "r²SCAN+rVV10 relaxation of the film alone, in VASP, 13 runs (110 atoms): 235 to 1,010 s each on 16 vCPUs (AMD EPYC, Intel Xeon).", "the search for sites and paths with the learned potential PET-MAD-S 1.6, 5 runs (113 atoms): 4,296 to 10,631 s each on 16 vCPUs (AMD EPYC, Intel Xeon).", "r²SCAN+rVV10 relaxation of the gas at a site, in VASP, 20 runs (113 atoms): 172 to 709 s each on 16 vCPUs (AMD EPYC, Intel Xeon).", "r²SCAN+rVV10 search for the saddle at a top, in VASP, 36 runs (113 atoms): 328 to 2,662 s each on 16 vCPUs (AMD EPYC, Intel Xeon).", "r²SCAN+rVV10 relaxations from both sides of the highest top, in VASP, 5 runs (113 atoms): 1,174 to 2,212 s each on 16 vCPUs (AMD EPYC, Intel Xeon).", "single points in r²SCAN+rVV10, in VASP, 10 runs (110 atoms): 240 to 375 s each on 16 vCPUs (AMD EPYC, Intel Xeon).", "r²SCAN+rVV10 vibrations of the gas in the held film, in VASP, 10 runs (113 atoms): 978 to 1,562 s each on 16 vCPUs (AMD EPYC, Intel Xeon)."]}